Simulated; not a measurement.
{"formula": "Mn(H2PO4)2·4H2O", "space_group": "P-1", "property": "Bader charges", "method": {"name": "r²SCAN+U+rVV10 (U = 1.7 eV on Mn), with Bader's analysis of the density", "program": "our DFT code", "known_error": "In our tests on over 100 crystals, our DFT code's and VASP's mean charges of an element differed by 0.01 e in the median, and by about 0.3 e at most, in perchlorates, where our DFT code's match a calculation with all the electrons."}, "notes": ["Sites are numbered by element in the order of the structure's list, and are given only where an element's atoms differ by 0.05 e or more.", "A Bader charge is not an oxidation state: in a salt it's usually smaller, and in an alloy it also counts how the atoms share the space.", "Our own script averages the atoms' charges, and gives any maximum of the density on a bond between two like atoms of a non-metal or metalloid to those atoms.", "The remaining notes are on the crystal's structure and ground state.", "In our tests on oxides of divalent Mn or Ni, the gap in r²SCAN with a U was mostly too narrow, by up to 1.8 eV.", "r²SCAN+U+rVV10 can choose the wrong magnetic order, or give one to a crystal that really has none."], "structure": {"cell": {"a": 7.584, "b": 7.771, "c": 9.146, "alpha": 67.3, "beta": 85.52, "gamma": 73.4}, "sites": [["Mn", "2i", 0.1455, 0.2277, 0.2985], ["H", "2i", 0.0088, 0.3235, 0.8046], ["H", "2i", 0.1711, 0.6272, 0.5056], ["H", "2i", 0.1806, 0.7327, 0.8765], ["H", "2i", 0.2121, 0.8716, 0.0944], ["H", "2i", 0.3042, 0.0385, 0.0689], ["H", "2i", 0.3252, 0.994, 0.8557], ["H", "2i", 0.3289, 0.4432, 0.388], ["H", "2i", 0.3553, 0.5001, 0.6027], ["H", "2i", 0.3434, 0.8153, 0.4405], ["H", "2i", 0.413, 0.426, 0.2317], ["H", "2i", 0.4846, 0.7398, 0.134], ["H", "2i", 0.4793, 0.945, 0.3805], ["P", "2i", 0.091, 0.1009, 0.6959], ["P", "2i", 0.2454, 0.4313, 0.9161], ["O", "2i", 0.0242, 0.7945, 0.1946], ["O", "2i", 0.0441, 0.9099, 0.747], ["O", "2i", 0.0548, 0.2319, 0.5242], ["O", "2i", 0.0718, 0.4939, 0.8149], ["O", "2i", 0.263, 0.6077, 0.9521], ["O", "2i", 0.2656, 0.2567, 0.0694], ["O", "2i", 0.3007, 0.0618, 0.7385], ["O", "2i", 0.3048, 0.5822, 0.4954], ["O", "2i", 0.3215, 0.9159, 0.0516], ["O", "2i", 0.3462, 0.365, 0.3219], ["O", "2i", 0.3514, 0.9492, 0.4042], ["O", "2i", 0.4146, 0.3842, 0.8112]], "relaxed_in": "r²SCAN+U+rVV10 (U = 1.7 eV on Mn)", "starting_structure": "a calculated one from the Materials Cloud three-dimensional crystals database, as copied in the data set Massive Atomic Diversity"}, "values": {"mean_charges_e": {"Mn": 1.64, "H": 0.65, "P": 3.88, "O": -1.43}, "charges_of_unlike_sites_e": {"H1": 0.67, "H2": 0.64, "H3": 0.66, "H4": 0.65, "H5": 0.65, "H6": 0.66, "H7": 0.65, "H8": 0.63, "H9": 0.64, "H10": 0.61, "H11": 0.67, "H12": 0.63, "O1": -1.48, "O2": -1.55, "O3": -1.55, "O4": -1.55, "O5": -1.47, "O6": -1.55, "O7": -1.46, "O8": -1.25, "O9": -1.26, "O10": -1.26, "O11": -1.28, "O12": -1.48}, "mean_basin_volumes_Å3": {"Mn": 10.0, "H": 1.6, "P": 2.8, "O": 16.9}}, "ground_state": {"method": "r²SCAN+U+rVV10", "program": "our DFT code", "energy_above_hull_meV_per_atom": 0, "magnetic_order": "antiferromagnetic"}, "run_times": {"this_property": ["Our DFT code, r²SCAN+U+rVV10 single point with Bader charges (54 atoms, 100 k-points, spin-polarised): 2.2 min on 16 vCPUs (AMD EPYC)."]}}